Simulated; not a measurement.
{"material": "amorphous SiO₂/largely crystalline HfO₂ with an oxide layer of 50% Sr and 50% Zr", "family": "dipole layers between amorphous silica and largely crystalline hafnia", "design": {"dopant": "Zr", "codopant": "Sr", "share": 50}, "added_cations_1e14_per_cm2": {"Sr": 3.63, "Zr": 3.63}, "method": "Learned potentials made this structure. NEP89 quenched the two films, and PET-MAD relaxed them, and then, with every mass set to 25 u, melted the middle of the stack at 5000 K, held it at 3200 K for 4.5 ps, cooled it to 1400 K in 9 ps and then to 100 K, and relaxed it. r²SCAN at 500 eV (PAW, Γ point, dipole correction) then relaxed it for up to 12 steps, towards 0.12 eV/Å. Atoms tagged 0 stayed where the potentials put them, and those tagged 2 moved as one body. The undoped stacks' and crystalline oxides' values were calculated beforehand in the DFT code, with the same PAW files. A threshold shift is the vacuum step of a blank, which is the same stack with a layer of HfO₂, less this stack's.", "check_against_measurements": "This method missed its check: for six elements, differences between mean shifts were 0.32 V off, where 0.25 was allowed and predicting no change gives 0.44. That supports a large change's direction, and not its size. The other quantities are unchecked. Measured with Sr alone, in other stacks: the most negative of five caps of unknown dose (Kirsch et al., Applied Physics Letters, 2008), whose shifts were 0.25 to 0.6 V in size (Sivasubramani et al., VLSI Symposium 2007). No measured shift was compared for Zr.", "limits": "There is no silicon channel, gate metal or fixed charge, and the layer was put at the interface by hand. The potentials have no explicit long-range electrostatics. PET-MAD's energies favour large dipoles more than r²SCAN's do, so it probably exaggerates differences between layers. The slab's free faces can set its gap. The melt's height is fixed by an assumed volume for each oxide, which the added thickness mostly repeats.", "note": "This is one small glass. Its step scatters from glass to glass by 0.6 to 1.2 V, depending on the layer, so only the mean of many is a prediction. A state's shares are as the DFT code divides it among the atoms, and another division would give other shares.", "zero_of_the_shifts": "The blank only adds HfO₂ to HfO₂, which should shift nothing, yet its vacuum step lies 0.26 ± 0.05 V from that of the stack with no layer, for an unknown cause. So the zero of these shifts is unsure by about that much, and those from the blank were mostly more negative than the measured ones.", "threshold_shift_of_all_cells_V": {"mean": -0.602, "standard_error": 0.078, "cells": 128, "mean_from_the_stack_with_no_layer": -0.338}, "r2SCAN": {"vacuum_step_hafnia_less_silica_eV": -1.214, "slab_gap_eV": 3.869, "highest_filled_state_shares": {"O": 0.94, "Si": 0.02, "Hf": 0.01, "Sr": 0.01, "Zr": 0.01}, "lowest_empty_state_shares": {"O": 0.39, "Si": 0.0, "Hf": 0.6, "Sr": 0.0, "Zr": 0.0}, "threshold_shift_V": -0.394, "largest_force_left_eV_per_angstrom": 0.105, "dopants": {"Sr": {"effective_coordination_number": 5.29, "oxygen_bond_angstrom": 2.558, "share_of_its_oxygens_on_Si": 0.55, "share_of_its_oxygens_on_Hf": 0.5}, "Zr": {"effective_coordination_number": 4.52, "oxygen_bond_angstrom": 2.032, "share_of_its_oxygens_on_Si": 0.42, "share_of_its_oxygens_on_Hf": 0.53}}, "Si_O_Si_bridges": 41, "oxygens_on_one_Si": 14, "O_O_bonds": 0}, "structure_from_the_learned_potentials": {"cell_angstrom": [10.5, 10.5, 29.0], "elements": "O O O Si O Si O Si O O O Si Si O Si O Si O O Si O O O Si Si O O O Si Si O Si O Si O Si O Si O Si O O Si O Si O O O O Si O O O O O O O O O O Si O Si O Si O O O O O Si O Hf Hf O Hf O O O O O O Hf O Hf Hf O Hf O Hf O O O O O Hf Hf Hf O O Hf O Hf O O O O Hf Hf O O O Hf O O O Hf O O Hf O O O Hf O O O O O O Hf O Hf O O O Hf O O Hf O O Hf O O O O Sr Zr O O O Zr Sr O Zr O O Sr Zr Sr O O O", "tags": "11101001101000111110100100000011100101010110010010110101001111001000111022211212212212111122111211121212112121212212112221222121211121221212122111111111111111111111", "positions_angstrom": [[2.588, 5.904, 9.87], [0.506, 5.446, 11.517], [4.639, 0.61, 9.795], [3.048, 6.274, 8.384], [6.05, 6.242, 9.954], [3.704, 4.766, 5.919], [3.866, 1.414, 7.429], [4.164, 9.663, 10.341], [8.652, 10.392, 11.714], [5.513, 8.206, 5.304], [7.833, 6.032, 11.962], [8.765, 9.824, 6.237], [5.03, 0.634, 8.246], [2.208, 0.648, 5.48], [10.248, 0.278, 11.343], [3.835, 9.082, 14.41], [5.63, 7.439, 8.946], [4.304, 1.123, 13.864], [8.181, 1.942, 9.852], [8.962, 6.721, 6.428], [3.996, 9.734, 11.923], [8.94, 5.704, 7.707], [10.147, 10.12, 5.392], [9.409, 5.956, 15.878], [7.987, 1.631, 8.223], [7.657, 6.452, 5.457], [0.04, 3.918, 8.865], [5.44, 9.821, 7.354], [5.764, 9.775, 5.747], [8.961, 4.293, 8.504], [0.014, 1.868, 10.924], [4.585, 10.096, 13.396], [2.697, 9.566, 9.613], [3.611, 1.467, 5.829], [2.461, 5.691, 5.316], [7.051, 5.306, 10.76], [8.666, 0.412, 7.426], [7.588, 2.649, 11.211], [1.766, 6.825, 7.562], [1.38, 10.349, 9.0], [6.324, 6.992, 7.501], [8.253, 4.702, 9.858], [2.065, 5.066, 11.162], [6.371, 1.542, 8.296], [6.106, 6.777, 5.896], [6.753, 1.568, 12.123], [8.414, 3.063, 7.574], [5.112, 5.533, 5.493], [0.11, 9.992, 9.942], [1.471, 6.856, 5.953], [5.526, 8.763, 9.94], [1.477, 1.497, 8.887], [4.819, 0.511, 5.152], [2.066, 7.844, 16.297], [8.879, 8.308, 6.833], [3.013, 5.189, 12.425], [3.632, 4.993, 7.539], [3.628, 3.132, 5.506], [10.064, 5.707, 14.4], [8.716, 3.294, 12.173], [7.508, 0.283, 12.796], [6.253, 9.792, 13.26], [1.202, 9.896, 5.899], [1.726, 8.403, 5.419], [6.796, 4.676, 15.188], [1.096, 9.805, 7.503], [4.09, 7.516, 8.582], [7.354, 10.024, 5.42], [6.383, 3.822, 11.076], [2.019, 3.5, 10.592], [0.835, 2.713, 9.79], [10.402, 6.494, 5.686], [4.153, 9.395, 23.414], [9.41, 9.39, 23.426], [5.3, 0.642, 23.848], [3.221, 9.459, 19.818], [1.711, 4.097, 20.169], [0.373, 2.39, 22.029], [3.285, 3.479, 15.005], [5.625, 5.894, 22.029], [5.296, 4.145, 23.843], [7.047, 7.62, 20.248], [4.149, 5.891, 23.413], [8.156, 2.39, 21.843], [5.922, 0.652, 18.141], [1.491, 0.642, 22.311], [9.868, 2.089, 18.506], [0.726, 7.803, 18.039], [4.304, 5.839, 18.134], [8.245, 5.895, 19.788], [0.376, 9.392, 22.031], [8.151, 5.894, 21.842], [1.798, 0.685, 20.09], [6.921, 5.868, 18.308], [1.469, 5.869, 18.264], [1.486, 7.641, 22.308], [5.644, 4.184, 18.387], [3.195, 2.325, 19.689], [5.132, 7.734, 16.455], [2.86, 0.647, 23.787], [0.838, 0.703, 17.849], [0.053, 7.636, 23.841], [2.994, 5.886, 19.696], [5.295, 7.642, 23.845], [6.971, 4.134, 20.222], [7.455, 0.57, 19.957], [8.114, 0.642, 23.805], [5.597, 7.485, 18.459], [4.15, 2.391, 23.416], [4.224, 4.068, 19.88], [2.898, 5.888, 21.824], [10.056, 9.687, 18.496], [1.487, 4.14, 22.309], [2.904, 9.403, 21.826], [4.45, 0.731, 19.903], [5.631, 9.395, 22.034], [8.295, 2.51, 19.72], [7.604, 0.573, 16.897], [2.856, 4.143, 23.782], [9.408, 2.388, 23.426], [0.371, 5.889, 22.026], [9.488, 4.287, 19.756], [8.11, 7.642, 23.799], [6.741, 4.142, 22.325], [0.052, 4.139, 23.844], [4.244, 7.579, 19.991], [2.903, 2.39, 21.825], [9.521, 7.346, 19.311], [2.856, 7.644, 23.777], [7.1, 8.979, 18.133], [8.407, 9.173, 19.584], [4.504, 2.304, 17.866], [9.405, 5.888, 23.425], [5.758, 4.297, 16.381], [8.11, 4.141, 23.799], [8.159, 9.4, 21.843], [3.619, 9.135, 16.475], [0.057, 0.639, 23.846], [1.73, 7.715, 20.083], [6.745, 0.643, 22.328], [9.826, 7.421, 16.481], [5.63, 2.392, 22.035], [6.74, 7.643, 22.326], [7.772, 6.002, 15.577], [5.144, 0.254, 16.301], [8.266, 0.506, 14.211], [9.838, 4.758, 16.905], [4.46, 3.31, 12.696], [0.499, 4.021, 18.426], [6.972, 2.568, 18.267], [2.064, 9.456, 18.144], [5.856, 4.98, 13.937], [8.606, 1.717, 15.78], [3.739, 5.848, 15.063], [0.646, 10.36, 12.56], [3.774, 1.876, 15.866], [10.409, 0.92, 16.082], [2.408, 0.438, 16.203], [7.146, 8.881, 15.66], [9.462, 5.08, 12.618], [0.945, 9.574, 14.61], [1.898, 2.516, 18.02], [7.884, 3.454, 15.043], [4.616, 9.384, 18.32]]}, "structure_after_r2SCAN": {"cell_angstrom": [10.5, 10.5, 29.0], "elements": "O O O Si O Si O Si O O O Si Si O Si O Si O O Si O O O Si Si O O O Si Si O Si O Si O Si O Si O Si O O Si O Si O O O O Si O O O O O O O O O O Si O Si O Si O O O O O Si O Hf Hf O Hf O O O O O O Hf O Hf Hf O Hf O Hf O O O O O Hf Hf Hf O O Hf O Hf O O O O Hf Hf O O O Hf O O O Hf O O Hf O O O Hf O O O O O O Hf O Hf O O O Hf O O Hf O O Hf O O O O Sr Zr O O O Zr Sr O Zr O O Sr Zr Sr O O O", "tags": "11101001101000111110100100000011100101010110010010110101001111001000111022211212212212111122111211121212112121212212112221222121211121221212122111111111111111111111", "positions_angstrom": [[2.646, 5.898, 9.885], [0.575, 5.38, 11.448], [4.677, 0.544, 9.81], [3.048, 6.274, 8.384], [5.989, 6.089, 9.912], [3.704, 4.766, 5.919], [3.866, 1.414, 7.429], [4.209, 9.546, 10.25], [8.786, 10.344, 11.718], [5.513, 8.206, 5.304], [7.687, 5.845, 12.007], [8.765, 9.824, 6.237], [5.03, 0.634, 8.246], [2.208, 0.648, 5.48], [10.34, 0.316, 11.336], [3.966, 8.593, 14.204], [5.635, 7.348, 8.948], [4.423, 0.685, 13.779], [8.2, 1.832, 9.846], [8.962, 6.721, 6.428], [3.98, 9.456, 11.82], [8.94, 5.704, 7.707], [10.147, 10.12, 5.392], [9.383, 5.08, 15.726], [7.987, 1.631, 8.223], [7.657, 6.452, 5.457], [0.04, 3.918, 8.865], [5.44, 9.821, 7.354], [5.764, 9.775, 5.747], [8.961, 4.293, 8.504], [0.046, 1.905, 10.88], [4.706, 9.678, 13.261], [2.744, 9.547, 9.515], [3.611, 1.467, 5.829], [2.461, 5.691, 5.316], [6.965, 5.135, 10.752], [8.666, 0.412, 7.426], [7.533, 2.442, 11.215], [1.766, 6.825, 7.562], [1.412, 10.344, 8.981], [6.324, 6.992, 7.501], [8.288, 4.692, 9.893], [2.129, 4.983, 11.13], [6.371, 1.542, 8.296], [6.106, 6.777, 5.896], [6.774, 1.327, 12.138], [8.414, 3.063, 7.574], [5.112, 5.533, 5.493], [0.177, 9.989, 9.954], [1.471, 6.856, 5.953], [5.618, 8.698, 9.883], [1.488, 1.487, 8.831], [4.819, 0.511, 5.152], [2.124, 7.217, 16.004], [8.879, 8.308, 6.833], [3.082, 4.967, 12.398], [3.632, 4.993, 7.539], [3.628, 3.132, 5.506], [10.046, 5.088, 14.228], [8.656, 3.112, 12.15], [7.586, 0.045, 12.809], [6.344, 9.433, 13.023], [1.202, 9.896, 5.899], [1.726, 8.403, 5.419], [6.744, 3.779, 15.01], [1.096, 9.805, 7.503], [4.09, 7.516, 8.582], [7.354, 10.024, 5.42], [6.349, 3.605, 10.949], [2.106, 3.448, 10.481], [0.864, 2.707, 9.728], [10.402, 6.494, 5.686], [4.27, 8.596, 23.185], [9.527, 8.592, 23.197], [5.417, -0.157, 23.619], [3.361, 8.679, 19.599], [1.804, 3.32, 19.938], [0.491, 1.591, 21.8], [3.134, 2.854, 14.861], [5.742, 5.095, 21.8], [5.413, 3.346, 23.614], [7.136, 6.822, 20.023], [4.266, 5.093, 23.184], [8.273, 1.592, 21.614], [5.985, -0.074, 17.958], [1.608, -0.157, 22.082], [9.936, 1.301, 18.179], [0.816, 7.036, 17.798], [4.399, 5.045, 17.889], [8.34, 5.124, 19.565], [0.494, 8.593, 21.802], [8.268, 5.095, 21.613], [1.893, -0.085, 19.87], [7.021, 5.053, 18.075], [1.568, 5.082, 17.991], [1.603, 6.842, 22.078], [5.727, 3.416, 18.194], [3.285, 1.563, 19.501], [5.182, 7.026, 16.199], [2.977, -0.152, 23.557], [0.996, -0.085, 17.605], [0.17, 6.838, 23.612], [3.094, 5.117, 19.458], [5.412, 6.844, 23.615], [7.072, 3.306, 19.988], [7.522, -0.205, 19.705], [8.231, -0.156, 23.575], [5.712, 6.696, 18.172], [4.267, 1.593, 23.187], [4.326, 3.318, 19.698], [3.016, 5.09, 21.595], [10.213, 8.875, 18.291], [1.604, 3.341, 22.08], [3.022, 8.604, 21.597], [4.532, -0.048, 19.741], [5.748, 8.596, 21.805], [8.404, 1.736, 19.473], [7.737, -0.302, 16.885], [2.973, 3.345, 23.553], [9.525, 1.589, 23.196], [0.488, 5.09, 21.796], [9.583, 3.5, 19.476], [8.228, 6.844, 23.57], [6.858, 3.344, 22.096], [0.17, 3.34, 23.614], [4.351, 6.799, 19.72], [3.02, 1.591, 21.596], [9.64, 6.558, 19.165], [2.974, 6.845, 23.547], [7.318, 7.982, 17.826], [8.515, 8.362, 19.303], [4.639, 1.556, 17.783], [9.522, 5.09, 23.196], [5.634, 3.378, 16.164], [8.227, 3.343, 23.57], [8.277, 8.601, 21.614], [3.734, 8.488, 16.266], [0.174, -0.16, 23.617], [1.839, 6.913, 19.845], [6.862, -0.155, 22.099], [9.84, 6.464, 16.448], [5.747, 1.594, 21.806], [6.857, 6.844, 22.097], [7.754, 5.07, 15.429], [5.27, -0.419, 16.117], [8.263, -0.013, 14.264], [9.896, 3.775, 16.584], [4.275, 2.802, 12.445], [0.615, 3.253, 18.167], [7.221, 1.89, 17.893], [2.231, 8.69, 17.926], [5.821, 4.161, 13.768], [8.71, 1.093, 16.02], [3.718, 5.219, 14.918], [0.826, 10.484, 12.504], [3.904, 1.374, 15.713], [10.477, 0.05, 15.913], [2.58, -0.172, 16.05], [7.241, 8.305, 15.399], [9.432, 4.884, 12.394], [1.226, 9.162, 14.246], [2.01, 1.766, 17.808], [7.774, 2.531, 14.973], [4.804, 8.648, 18.12]]}, "run_times": ["melt and quench of 2 cells with the learned potential PET-MAD, 64 runs (164 atoms): 3,184 to 4,962 s each on 4 vCPUs (AMD EPYC, Intel Xeon).", "r²SCAN relaxation, 128 runs (164 atoms): 120 to 1,260 s each on 16 vCPUs (AMD EPYC, Intel Xeon).", "HSE06 single point, 4 runs (164 atoms): 461 to 1,024 s each on 16 vCPUs (AMD EPYC, Intel Xeon)."]}